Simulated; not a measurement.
{"formula": "Ba2SiTe2Se2", "space_group": "P2_1/m", "property": "surface energy and band edges", "of": {"face": "(0 1 1)", "termination": "BaTe, with Se at 0.32 Å beneath it as cut"}, "method": {"name": "r²SCAN+rVV10 on a slab, with HSE06 for the band edges that are marked so", "program": "dft", "known_error": "In our tests on ten faces, ionisation energies were on average 0.4 eV off in HSE06 and 0.8 in r²SCAN, and up to 1.1 and 1.7 too low (MgO), and seven faces' affinities 0.3 and 0.4 eV off on average, and up to 0.9 and 1.2; the surface energy is untested."}, "notes": ["The cut breaks 7.2 Ba–Te (3.65 to 3.76 Å) and 4.8 Ba–Se (3.30 to 3.33 Å) bonds per nm², for the two new faces together.", "The slab is bare and stoichiometric. A learned potential (PET-OMat) chose its cut and starting positions, from which r²SCAN+rVV10 relaxed it, with its middle held. A reconstruction may have been missed.", "The remaining notes are on the crystal's structure and ground state.", "The gap in r²SCAN+rVV10 is typically 20 to 30% too narrow, by our tests.", "With spin–orbit coupling a gap in r²SCAN+rVV10 is usually too narrow, so it needn't be nearer the real one than the gap without."], "values": {"surface_energy_J_per_m2": 0.39, "ionisation_energy_eV": 4.51, "electron_affinity_eV": 2.63, "ionisation_energy_hse06_eV": 4.73, "electron_affinity_hse06_eV": 2.42, "gap_at_face_eV": 1.88, "tensile_surface_stress_averaged_over_directions_N_per_m": 0.3, "outer_atoms_move_out_from_slab_middle_A": {"Ba": -0.32, "Te": 0.0}}, "structure": {"cell": {"a": 7.318, "b": 7.169, "c": 9.363, "beta": 108.69}, "sites": [["Ba", "2e", 0.2111, 0.25, 0.0485], ["Ba", "2e", 0.2442, 0.25, 0.5628], ["Si", "2e", 0.7959, 0.25, 0.2057], ["Te", "2e", 0.6019, 0.25, 0.3835], ["Te", "2e", 0.6282, 0.25, 0.9261], ["Se", "4f", 0.0037, 0.4998, 0.7393]], "relaxed_in": "r²SCAN+rVV10", "starting_structure": "a calculated one from the Open Quantum Materials Database", "slab": {"atoms": 42, "thickness_A": 16.7, "surface_cell": {"a": 7.32, "b": 11.79, "gamma": 104.7}}}, "ground_state": {"method": "r²SCAN+rVV10", "program": "dft", "energy_above_hull_meV_per_atom": 0, "magnetic_order": "none"}, "notes_on_the_results": {"notes": ["The values leave out spin–orbit coupling, which takes the crystal's gap from 1.88 to 1.75 eV, and can move both band edges."]}, "run_times": {"this_property": ["The learned potential PET-OMat, first guess at the structure, which DFT may not use (14 atoms): 11 s on 4 vCPUs (AMD EPYC).", "The learned potential PET-OMat, screening and relaxations of candidate slabs, 3 runs (at most 128 atoms): from 62 s (1 face) to 5.1 min (13 faces) on 16 vCPUs (AMD EPYC), summing to 7.3 min.", "r²SCAN+rVV10 relaxation in a fixed cell, 6 runs (cell with vacuum): from 22 s (28 atoms, 6 k-points, 4 steps) to 39 s (42 atoms, 6 k-points, 5 steps) on 16 vCPUs (AMD EPYC), summing to 3.0 min.", "r²SCAN+rVV10 single point, 7 runs (cell with vacuum): from 13 s (28 atoms, 9 k-points) to 28 s (42 atoms, 9 k-points) on 16 vCPUs, summing to 2.4 min.", "r²SCAN+rVV10 single point, 5 runs: from 14 s (14 atoms, 3×3×3 k-mesh) to 32 s (28 atoms, 4 k-points, cell with vacuum) on 4 vCPUs (AMD EPYC), summing to 1.8 min.", "r²SCAN+rVV10 single point with band energies, 3 runs (42 atoms, cell with vacuum): from 47 s (9 k-points, bands at 14 k-points) to 64 s (6 k-points, bands at 17 k-points) on 16 vCPUs (AMD EPYC), summing to 2.6 min.", "r²SCAN+rVV10 single point with band energies, 2 runs (14 atoms, bands at 1 k-point): 13 s (24 k-points) and 14 s (3×3×3 k-mesh) on 4 vCPUs (AMD EPYC).", "HSE06 single point with band energies (14 atoms, 24 k-points, bands at 2 k-points): 25 s on 16 vCPUs (AMD EPYC).", "HSE06 single point, 3 runs (28 atoms, 4 k-points, cell with vacuum): 38 to 67 s each on 16 vCPUs (AMD EPYC), summing to 2.5 min.", "Together these used 5.0 vCPU-hours.", "These runs were for 3 cuts of its faces together."]}}